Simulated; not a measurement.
{"formula": "K3SmAs2S8", "space_group": "C2/c", "property": "relaxed structure and ground state", "method": {"name": "rVV10", "program": "VASP 6.6.1", "in_general": "The crystal is relaxed with density functional theory in VASP, a plane-wave PAW code, using rVV10, a nonlocal van der Waals functional, with spin. DFT starts from a learned potential's guess (PET-MAD or PET-OMat) where that lies near the starting structure, and from the starting structure too where the guess goes far. A few collinear magnetic orders are tried wherever a moment survives, and the relaxation keeps the starting symmetry unless such an order lowers it. All this is at 0 K, for perfectly ordered crystals, without zero-point energy, spin–orbit coupling or a Hubbard U. VASP gives the energies, forces and stresses, and our own optimiser moves the atoms and the cell, with the stress corrected for the finite cutoff.", "caveats": ["Sm's empty 4f level may really lie below the conduction band, and narrow the gap.", "Holding 4f in the core can leave false steps in formation energy against La and Lu, which keep it in the valence. We haven't measured them in rVV10. A frozen 4f shell overstates the lanthanides' contraction. In our r²SCAN tests against measured cells, insulators' volumes were typically 2% too large with Pr or Nd and 1 to 2% too small with Dy to Tm, against 0.5% too large with Y, La or Lu.", "Our PAW files hold the 4f electrons of Sm in the core, as those of a trivalent ion, so its 4f moments and levels are left out unless a method treats that shell by name."]}, "notes": ["Sm is calculated as trivalent, with its 4f electrons held in the core, so their moment and levels are left out."], "structure": {"cell": {"a": 10.402, "b": 18.738, "c": 8.751, "beta": 116.02}, "sites": [["K", "4a", 0, 0, 0], ["K", "4e", 0, 0.2367, 0.25], ["K", "4e", 0, 0.4964, 0.25], ["Sm", "4e", 0, 0.7428, 0.25], ["As", "8f", 0.2194, 0.3797, 0.1061], ["S", "8f", 0.0142, 0.3586, 0.5154], ["S", "8f", 0.1823, 0.1753, 0.6445], ["S", "8f", 0.2005, 0.1714, 0.0652], ["S", "8f", 0.2452, 0.006, 0.8711]], "relaxed_in": "rVV10", "starting_structure": "a measured one from the Crystallography Open Database", "before_relaxation": {"space_group": "C2/c", "cell": {"a": 10.374, "b": 18.823, "c": 8.848, "beta": 117.01}, "sites": [["K", "4a", 0, 0, 0], ["K", "4e", 0, 0.2362, 0.25], ["K", "4e", 0, 0.495, 0.25], ["Sm", "4e", 0, 0.743, 0.25], ["As", "8f", 0.218, 0.3769, 0.104], ["S", "8f", 0.0129, 0.3562, 0.5177], ["S", "8f", 0.1835, 0.1768, 0.6524], ["S", "8f", 0.2008, 0.1718, 0.0593], ["S", "8f", 0.2461, 0.0115, 0.8716]]}}, "values": {"volume_Å3_per_atom": 27.37, "density_g_per_cm3": 2.92, "formation_energy_eV_per_atom": -0.951, "band_gap_eV": 1.32, "least_direct_gap_eV": 1.48, "magnetic_order_without_4f_moments": "none"}, "measured": ["Measured at 220 K: a = 10.374 Å, b = 18.823 Å, c = 8.848 Å and β = 117.01° (Wu et al., Inorganic Chemistry, 2006; COD 4332844). The relaxed volume is 0.4% smaller. In the measured cell, the relaxed fractional coordinates put every atom within 0.11 Å of its measured place."], "notes_on_the_results": {"notes": ["Relaxed K₃SmAs₂S₈: space group C2/c, 28 atoms in the primitive cell, 27.37 Å³ per atom, 2.92 g/cm³", "Neighbours: K1 has 8 S (2 at 3.13, 2 at 3.21 and 4 at 3.73 Å). K2 and K3 have 8 S at 3.21 to 3.45 Å. Sm has 8 S at 2.85 to 3.11 Å. As has 4 S (1 at 2.17, 2 at 2.22 and 1 at 2.23 Å) [AsS₄ tetrahedron, angles 105 to 113°]. S1 and S2 have 1 As at 2.22 Å, 1 Sm at 2.85 to 2.89 Å and 3 K at 3.21 to 3.73 Å. S3 has 1 As at 2.23 Å, 2 Sm at 3.08 and 3.11 Å and 2 K at 3.38 and 3.73 Å. S4 has 1 As at 2.17 Å and 4 K at 3.13 to 3.26 Å. The shortest K–As distance is 3.75 Å.", "DFT ends in this structure both from the starting structure and from a learned potential's guess.", "Formation energy: −0.951 eV per atom, from bcc K (space group Im-3m), rhombohedral Sm (space group R-3m), grey As (space group R-3m) and orthorhombic S₈ (space group Fddd).", "Holding 4f in the core can leave false steps in formation energy against La and Lu, which keep it in the valence. We haven't measured them in rVV10. A frozen 4f shell overstates the lanthanides' contraction. In our r²SCAN tests against measured cells, insulators' volumes were typically 2% too large with Pr or Nd and 1 to 2% too small with Dy to Tm, against 0.5% too large with Y, La or Lu. Sm's empty 4f level may really lie below the conduction band, and narrow the gap.", "Magnetism: no moments survive from a start with parallel spins. Sm's 4f moment is left out, since its 4f electrons are held in the core.", "Band gap (rVV10): 1.32 eV, indirect, from the zone-boundary point k = (0, 1, 0) to Γ. The least direct gap is 1.48 eV, at the zone-boundary point k = (0, 1, 0). Here k is in the reciprocal axes of the conventional cell."]}, "run_times": {"this_calculation": ["The learned potential PET-OMat, first guess at the structure, which DFT may not use (28 atoms): 13 s on 4 vCPUs (AMD EPYC).", "VASP, rVV10 single point, 3 runs (28 atoms): from 79 s (6 k-points, spin-polarised, light settings) to 4.5 min (36 k-points) on 32 vCPUs (AMD EPYC), summing to 7.3 min.", "The learned potential PET-OMat, finite-difference Hessian to precondition DFT's relaxation, 2 runs (28 atoms): 13 to 15 s each on 4 vCPUs (AMD EPYC).", "VASP, rVV10 relaxation, 2 runs (28 atoms): 2.8 min (4 k-points, 4 steps) and 7.7 min (6 k-points, 5 steps) on 32 vCPUs (AMD EPYC).", "VASP, rVV10 single point with band energies (28 atoms, 16 k-points, bands at 55 k-points): 8.5 min on 32 vCPUs (Intel Xeon).", "Together these used 14 vCPU-hours."]}}